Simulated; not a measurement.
{"reaction": "SiPh(OMe)3 + HF → SiF(OMe)3 + C6H6", "what": "Exchange of Ph in trimethoxy(phenyl)silane with HF, in the gas", "ligands": {"Ph": "phenyl", "OMe": "methoxo"}, "about": "Each species is calculated as one uncharged molecule in vacuum, in its lowest form found, whatever its form in a real solid, liquid or vapour. Molecules are chosen to fill series, and some have never been made.", "series": ["Exchange of X in Si(OMe)3X with HF, in the gas", "Exchange of Ph in SiPh(OMe)3 with a co-reactant, in the gas"], "method": {"program": "The DFT code, in Gaussian basis sets, with all electrons and scalar relativity (X2C).", "structures": "Shapes, conformers and spins were searched with the learned potential OrbMol-v2. The lowest few of each spin were then relaxed in PBE0-D3(BJ), which also gave the harmonic vibrations. That used x2c-TZVPPall on C and H, and the energies' basis on other atoms.", "energies": "Single points on those structures, each with a search for lower electronic states, in x2c-TZVPPall (quadruple zeta from K on) with added diffuse functions, and with no counterpoise correction. Open shells are unrestricted, and so is a singlet where that lowers it. Each species has the spin that is lowest in ωB97M-V, which is the main method. ωB97M(2) is a double hybrid.", "CCSD(T)": "On restricted Hartree–Fock orbitals, in x2c-TZVPPall, plus MP2's change on going to x2c-QZVPPall with added diffuse functions. Hf to Hg instead have cc-pwCVTZ-PP and cc-pwCVQZ-PP, with core potentials. The valence is correlated, with any shells just under it, and the rest is frozen. It isn't extrapolated to a complete basis.", "thermal_terms": "An ideal gas at 1 bar, of rigid rotors with PBE0-D3(BJ)'s unscaled harmonic vibrations. The entropy of modes under about 100 cm⁻¹ is damped by Grimme's formula. Only one conformer counts, so entropies and free energies of floppy molecules are rough. All the methods share these terms, and the spin–orbit shift.", "charges_and_bond_orders": "Intrinsic charges and spin populations come from the DFT code's own form of intrinsic atomic orbitals, and bond orders are Wiberg–Mayer indices in similar orbitals.", "spin_orbit_coupling": "Only degenerate radicals' first-order lowering is counted, from their PBE0 orbitals, or for a free atom from the DFT code's built-in PBE atom."}, "check_against_measurements": "This reaction counts as unchecked, as the check had too few cases like it. On 30 measured exchange enthalpies (nearly all the mean, per ligand, of replacing all of a centre's halides, methyls or hydrides with HF or water), ωB97M-V is off by a mean of 5 kJ/mol (11%), and passes the marks that were set beforehand.", "check_of_the_search": "Of 139 random reactions that were searched again, with 2.5 times the effort and other random starts, 0 of 263 species and 2 of 32 saddles came out over 4 kJ/mol lower. The largest fall in a barrier was 41 kJ/mol (13%). The reaction enthalpies moved by a mean of 0.1 kJ/mol (0.04%). That leaves out 1 whose repeat hadn't ended.", "products_less_reactants": {"enthalpy_at_298_K_kJ_per_mol": {"ωB97M-V": -143.3, "PBE0-D3(BJ)": -134.4, "r²SCAN-D4": -147.8, "ωB97M(2)": -140.5, "CCSD(T)": -143.0}, "agreement": "The 5 values agree on its sign. They span 13 kJ/mol, or 9% of ωB97M-V's.", "its_parts_kJ_per_mol": {"ωB97M-V electronic energy": -146.5, "spin–orbit shift": 0.0, "PBE0-D3(BJ) zero-point energy": 8.4, "heating to 298 K": -5.3}, "PBE0-D3(BJ)_entropy_at_298_K_J_per_mol_K": 7, "ωB97M-V_Gibbs_energy_at_1_bar_kJ_per_mol": {"298 K": -145, "500 K": -148, "700 K": -150}, "D3(BJ)_dispersion's_part_of_PBE0's_value_kJ_per_mol": 15.4}, "barrier": {"path": "One step, in the reactant's spin, in which one molecule of the co-reactant binds to the centre, and passes a hydrogen to the leaving ligand's donor atom. No other mechanism was searched, and one may be faster. Any complex of the two reactants isn't calculated here. Where a Lewis acid meets a base such as NH3 or H2O, the barrier from their complex can be higher by 100 kJ/mol or more.", "search": "It's the lowest found in 40 tries with the learned potential OrbMol-v2, refined in PBE0-D3(BJ). Only the potential's own saddle, which lies close by, was followed downhill to both sides.", "check_against_measurements": "This kind of step is unchecked, as the check had no such case. A check on 9 measured activation energies (of β-hydride elimination from alkyls of B, Al and Ga, and of the decay of SiH4, Si2H6 and GeH4) missed its marks, as only 5 gave a saddle in PBE0. With ωB97M-V added for such saddles, 9 of the same cases give one, and ωB97M-V is off by a mean of 10 kJ/mol (6.3%), and most on Si2H6, whose saddle lies under its products. Its changes between like molecules are 83% off, and too few are clear for a verdict.", "from_the_separate_reactants_to_the_saddle_without_tunnelling": {"enthalpy_at_298_K_kJ_per_mol": {"ωB97M-V": 115.9, "PBE0-D3(BJ)": 110.5, "r²SCAN-D4": 92.1, "ωB97M(2)": 122.8, "CCSD(T)": 127.8}, "agreement": "The 5 values agree on its sign. They span 36 kJ/mol, or 31% of ωB97M-V's.", "its_parts_kJ_per_mol": {"ωB97M-V electronic energy": 123.4, "spin–orbit shift": 0.0, "PBE0-D3(BJ) zero-point energy": -0.6, "heating to 298 K": -6.9}, "PBE0-D3(BJ)_entropy_at_298_K_J_per_mol_K": -165, "ωB97M-V_Gibbs_energy_at_1_bar_kJ_per_mol": {"298 K": 165, "500 K": 198, "700 K": 229}, "D3(BJ)_dispersion's_part_of_PBE0's_value_kJ_per_mol": -7.6}, "saddle_in_PBE0-D3(BJ)": {"imaginary_wavenumber_cm⁻¹": 805, "breaking": [{"bond": "F–H", "length_Å": 1.214, "order": 0.29}, {"bond": "Si–C", "length_Å": 2.049, "order": 0.45}], "forming": [{"bond": "C–H", "length_Å": 1.304, "order": 0.44}, {"bond": "Si–F", "length_Å": 1.976, "order": 0.28}], "moving_hydrogen's_intrinsic_charge_e": 0.35, "centre's_intrinsic_charge_e": 1.74, "atoms_Å": "Si 0.000 0.000 0.000; C 0.163 1.224 2.684; C 0.948 1.633 3.744; C 2.172 2.246 3.500; C 2.611 2.455 2.200; C 1.824 2.040 1.138; C 0.593 1.411 1.363; H -0.795 0.752 2.866; H 0.611 1.484 4.762; H 2.787 2.570 4.332; H 3.561 2.941 2.018; H 2.158 2.206 0.120; C -1.648 -2.000 0.745; O -1.451 -0.674 0.302; H -2.724 -2.161 0.817; H -1.191 -2.166 1.722; H -1.225 -2.724 0.046; C 0.286 0.838 -2.606; O 0.703 0.126 -1.464; H -0.768 0.664 -2.828; H 0.434 1.912 -2.480; H 0.889 0.490 -3.446; C 2.369 -1.227 0.535; O 0.976 -1.171 0.651; H 2.685 -1.219 -0.511; H 2.717 -2.149 1.005; H 2.848 -0.383 1.048; F -1.077 1.599 -0.431; H -0.337 1.760 0.518"}}, "rates": {"method": "Transition-state theory for this one path, with no tunnelling or recrossing, for a free precursor molecule in 100 Pa of the co-reactant. It's capped where the step or its reverse would outrun the collisions of hard spheres 5 Å across. Where the two bind by over about 90 kJ/mol, most of the precursor can be held as their complex, and reacts more slowly than this. It's the forward rate alone, in the high-pressure limit, so a small molecule at a reactor's pressure can be far slower, and a surface far faster. The rates aren't checked against measurements, and an error of 10 kJ/mol changes one 8-fold at 300 °C. The methods share their entropies, whose error can be tenfold too, and isn't in the spread.", "200 °C": {"log10_of_the_rate_per_s": {"ωB97M-V": -11.3, "PBE0-D3(BJ)": -10.7, "r²SCAN-D4": -8.7, "ωB97M(2)": -12.1, "CCSD(T)": -12.6}, "spread_across_methods_in_powers_of_ten": 3.9, "in_ωB97M-V": {"set_by": "the saddle", "ΔH_kJ_per_mol": 115, "log10_of_the_prefactor_of_exp(−ΔH/RT)_per_s": 1.4}}, "300 °C": {"log10_of_the_rate_per_s": {"ωB97M-V": -9.0, "PBE0-D3(BJ)": -8.5, "r²SCAN-D4": -6.8, "ωB97M(2)": -9.6, "CCSD(T)": -10.1}, "spread_across_methods_in_powers_of_ten": 3.3, "in_ωB97M-V": {"set_by": "the saddle", "ΔH_kJ_per_mol": 115, "log10_of_the_prefactor_of_exp(−ΔH/RT)_per_s": 1.5}}, "400 °C": {"log10_of_the_rate_per_s": {"ωB97M-V": -7.3, "PBE0-D3(BJ)": -6.9, "r²SCAN-D4": -5.5, "ωB97M(2)": -7.8, "CCSD(T)": -8.2}, "spread_across_methods_in_powers_of_ten": 2.8, "in_ωB97M-V": {"set_by": "the saddle", "ΔH_kJ_per_mol": 115, "log10_of_the_prefactor_of_exp(−ΔH/RT)_per_s": 1.6}}}, "species": [{"species": "SiPh(OMe)3", "name": "trimethoxy(phenyl)silane", "formula": "C9H14O3Si", "spin": "singlet", "starts_relaxed": {"by the learned potential": 32, "by DFT, until clearly higher": 3}, "in_PBE0-D3(BJ)": {"bonds_to_the_centre": [{"ligand": "Ph", "count": 1, "distances_Å": {"Si–C": 1.852}, "bond_order": 0.8, "relaxed_force_constant_N_per_m": 316, "ligand's_intrinsic_charge_e": -0.31}, {"ligand": "OMe", "count": 3, "distances_Å": {"Si–O": 1.63}, "bond_order": 0.77, "relaxed_force_constant_N_per_m": 481, "ligand's_intrinsic_charge_e": -0.45}], "angles_degrees": {"C–Si–O": [107, 110, 114], "O–Si–O": [105, 107, 113]}, "centre's_charge_e": {"intrinsic": 1.68, "Bader": 3.18}, "dipole_moment_D": 0.94, "highest_filled_level_eV": -7.34, "orbital_gap_eV": 6.7, "zero_point_energy_kJ_per_mol": 578.7, "entropy_at_298_K_J_per_mol_K": 524, "strongest_harmonic_infrared_bands_[cm⁻¹,km/mol]": [[768, 156], [1147, 571], [1161, 179], [1216, 236], [3024, 183]], "atoms_Å": "Si 0.000 0.000 0.000; C 0.714 0.415 2.699; C 1.119 1.157 3.799; C 1.417 2.503 3.652; C 1.309 3.104 2.405; C 0.901 2.359 1.309; C 0.595 1.003 1.438; H 0.493 -0.640 2.824; H 1.206 0.684 4.770; H 1.736 3.085 4.508; H 1.545 4.155 2.288; H 0.823 2.831 0.337; C -2.369 -0.901 0.892; O -1.619 -0.178 -0.056; H -3.413 -0.894 0.578; H -2.302 -0.442 1.883; H -2.028 -1.938 0.959; C 0.030 0.437 -2.647; O 0.450 0.793 -1.348; H 0.329 -0.585 -2.896; H -1.056 0.517 -2.744; H 0.500 1.120 -3.354; C 1.979 -1.809 0.153; O 0.600 -1.522 0.087; H 2.481 -1.553 -0.785; H 2.097 -2.879 0.330; H 2.466 -1.263 0.967"}}, {"species": "HF", "name": "hydrogen fluoride", "formula": "HF", "smiles": "F", "spin": "singlet"}, {"species": "SiF(OMe)3", "name": "fluorotrimethoxysilane", "formula": "C3H9FO3Si", "spin": "singlet", "starts_relaxed": {"by the learned potential": 32, "by DFT, until clearly higher": 3}, "in_PBE0-D3(BJ)": {"bonds_to_the_centre": [{"ligand": "F", "count": 1, "distances_Å": {"Si–F": 1.598}, "bond_order": 0.64, "relaxed_force_constant_N_per_m": 505, "ligand's_intrinsic_charge_e": -0.57}, {"ligand": "OMe", "count": 3, "distances_Å": {"Si–O": 1.613}, "bond_order": 0.79, "relaxed_force_constant_N_per_m": 526, "ligand's_intrinsic_charge_e": -0.45}], "angles_degrees": {"F–Si–O": [109], "O–Si–O": [110]}, "centre's_charge_e": {"intrinsic": 1.91, "Bader": 3.29}, "dipole_moment_D": 0.15, "highest_filled_level_eV": -8.54, "orbital_gap_eV": 8.4, "zero_point_energy_kJ_per_mol": 346.8, "entropy_at_298_K_J_per_mol_K": 437, "strongest_harmonic_infrared_bands_[cm⁻¹,km/mol]": [[878, 216], [901, 181], [1158, 682], [1223, 409], [3034, 165]], "atoms_Å": "Si 0.000 0.000 0.000; F -0.356 -1.402 -0.677; C 0.289 -1.030 2.460; O -0.303 -0.095 1.581; H 1.371 -0.885 2.514; H -0.136 -0.876 3.451; H 0.083 -2.056 2.144; C -2.325 1.150 -0.683; O -0.912 1.147 -0.672; H -2.655 2.027 -1.241; H -2.723 1.208 0.333; H -2.719 0.255 -1.171; C 2.172 0.413 -1.519; O 1.562 0.315 -0.249; H 1.750 1.243 -2.092; H 3.235 0.594 -1.369; H 2.050 -0.512 -2.090"}}, {"species": "C6H6", "name": "benzene", "formula": "C6H6", "smiles": "c1ccccc1", "spin": "singlet"}], "run_times": ["search over shapes, conformers and spins, with the learned potential OrbMol-v2, 4 runs (2 to 27 atoms): 10 to 100 s each on 4 vCPUs (AMD EPYC).", "PBE0-D3(BJ) relaxations and vibrations, in the DFT code (27 atoms): 103 s on 16 vCPUs (AMD EPYC).", "single points in four functionals, with PBE0's charges and bond orders, in the DFT code, 2 runs (27 to 29 atoms): 78 to 81 s each on 16 vCPUs (AMD EPYC).", "PBE0-D3(BJ) relaxations and vibrations, in the DFT code, 2 runs (2 to 12 atoms): 4 to 37 s each on 4 vCPUs (AMD EPYC).", "single points in four functionals, with PBE0's charges and bond orders, in the DFT code, 2 runs (2 to 12 atoms): 9 to 59 s each on 4 vCPUs (AMD EPYC).", "PBE0-D3(BJ) relaxations and vibrations, in the DFT code (17 atoms): 55 s on 8 vCPUs (AMD EPYC).", "single points in four functionals, with PBE0's charges and bond orders, in the DFT code (17 atoms): 45 s on 8 vCPUs (AMD EPYC).", "CCSD(T) in a triple-zeta basis, and MP2 in a quadruple-zeta one, in the DFT code, 2 runs (27 to 29 atoms): 44 to 66 s each on one H200.", "CCSD(T) in a triple-zeta basis, and MP2 in a quadruple-zeta one, in the DFT code (2 atoms): 3 s on 4 vCPUs (AMD EPYC).", "CCSD(T) in a triple-zeta basis, and MP2 in a quadruple-zeta one, in the DFT code, 2 runs (12 to 17 atoms): 21 to 157 s each on 16 vCPUs (AMD EPYC).", "search for the saddle point, with the learned potential OrbMol-v2 (29 atoms): 812 s on 4 vCPUs (AMD EPYC).", "PBE0-D3(BJ) saddle search and vibrations, in the DFT code (29 atoms): 94 s on 16 vCPUs (AMD EPYC)."]}